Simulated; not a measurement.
{"formula": "Ba2SnO4", "space_group": "I4/mmm", "property": "pair of antisites", "of": {"defect": "Ba and Sn on each other's sites", "charge": 0}, "method": {"name": "r²SCAN supercell, relaxed in a fixed cell", "program": "dft", "known_error": "It wasn't checked against measurement; in seven tests a larger cell changed it by up to 0.34 eV, and may change it by more where the two atoms aren't neighbours or leave their sites."}, "notes": ["Two nearby atoms of unlike elements, from among Ba and Sn, were exchanged in a supercell of 63 atoms that repeats every 11.1 Å, and all atoms were relaxed in the fixed cell.", "Only the neutral defect was calculated, though in a crystal with a gap a charged one may cost less.", "The values leave out spin–orbit coupling.", "The remaining notes are on the crystal's structure and ground state.", "The gap in r²SCAN is typically 20 to 30% too narrow, by our tests."], "values": {"energy_to_exchange_two_nearby_atoms_eV": 6.66}, "structure": {"cell": {"a": 4.159, "c": 13.311}, "sites": [["Ba", "4e", 0, 0, 0.3538], ["Sn", "2a", 0, 0, 0], ["O", "4c", 0, 0.5, 0], ["O", "4e", 0, 0, 0.1552]], "relaxed_in": "r²SCAN", "starting_structure": "a measured one from the Crystallography Open Database"}, "ground_state": {"method": "r²SCAN", "program": "dft", "energy_above_hull_meV_per_atom": 0, "magnetic_order": "none"}, "notes_on_the_results": {"notes": ["The pair is Ba–Sn (3.53 Å), whose exchange takes 6.66 eV.", "The mean distance to the atoms that were nearest to each site goes from 2.87 to 2.70 Å with Sn on Ba's site and from 2.08 to 2.50 Å with Ba on Sn's site. The distances that shorten by 0.4 Å or more, to under 3.6 Å, are 1 Ba–O from 2.94 to 2.43 Å, 1 O–Sn from 2.64 to 1.98 Å, 2 O–Sn from 2.85 to 2.05 Å, 2 O–Sn from 2.90 to 2.16 Å, 1 O–O from 3.88 to 3.00 Å, 1 O–O from 5.04 to 3.18 Å and 7 more, which may include new bonds. Besides, 5 O move by 0.7 to 1.3 Å.", "The crystal's gap in r²SCAN is 3.45 eV, and the swap leaves 2.0 electrons in it, about 0.5 eV above the valence band, and 2.0 electrons in it, about 0.8 eV above the valence band. Its empty levels lie down to about 0.2 eV under the conduction band, and further filled levels lie up to about 0.2 eV above the valence band.", "A learned potential (PET-OMat) gave DFT its first guess. It also pushed the atoms around this pair to look for other minima, and the lowest that it reached in that way led DFT to the form that counts."]}, "run_times": {"this_property": ["The learned potential PET-OMat, relaxations of a supercell with an antisite pair (63 atoms, 1 defect position): 93 s on 16 vCPUs (AMD EPYC).", "r²SCAN relaxation in a fixed cell, 2 runs (63 atoms, 2×2×2 k-mesh): 2.3 min (5 steps) and 3.2 min (9 steps) on 16 vCPUs.", "r²SCAN single point, 3 runs (63 atoms): from 54 s (16 k-points) to 1.7 min (2×2×2 k-mesh, spin-polarised) on 16 vCPUs, summing to 4.2 min.", "r²SCAN single point, 2 runs (7 atoms): 4 s (72 k-points) and 5 s (144 k-points) on 4 vCPUs (Intel Xeon).", "Together these used 3.0 vCPU-hours.", "Its runs, timed or not, include those on the perfect crystal."]}}